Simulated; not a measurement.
{"formula": "YCrO4F", "space_group": "C2/m", "property": "effective masses", "method": {"name": "r²SCAN without spin–orbit coupling or phonons, as the bare bands' conductivity masses, averaged over each edge's carriers at 300 K", "program": "The DFT code and BoltzTraP2 26.3.1", "known_error": "We have no test on bands as narrow as its holes', whose masses depend strongly on the functional, and whose real carriers often hop as small polarons, while in our tests the electrons' masses of 12 semiconductors were 8% off HSE06's."}, "notes": ["A carrier's mass is the harmonic mean over directions.", "The distance to the next band is the least at one k-point, among the states within 0.1 eV of the edge.", "Values are capped at 50 mₑ. A heavier mass is only rough, and the interpolation's noise can make it far too light.", "Coordinates of k are in the reciprocal axes of the conventional cell.", "The remaining notes are on the crystal's structure and ground state.", "In a chromate or an alkali metal's vanadate, the gap in r²SCAN can be too wide, as four were by 15 to 23% in our tests."], "structure": {"cell": {"a": 9.204, "b": 7.156, "c": 6.625, "beta": 106.63}, "sites": [["Y", "4i", 0.2046, 0, 0.1053], ["Cr", "4i", 0.3499, 0, 0.7225], ["O", "4i", 0.2594, 0, 0.476], ["O", "4i", 0.4697, 0, 0.2462], ["O", "8j", 0.1983, 0.3185, 0.153], ["F", "4i", 0.0143, 0, 0.8197]], "relaxed_in": "r²SCAN", "starting_structure": "a calculated one from the Alexandria database"}, "values": {"electron_mass_mₑ": 2.2, "electron_masses_by_direction_mₑ": {"at 7° from [10−1]": 1.7, "along b": 2.5, "at 12° from [101]": 2.7}, "electron_density_of_states_mass_mₑ": 2.2, "effective_density_of_conduction_states_at_300_K_per_cm3": 8.1e+19, "conduction_bottom_at": "zone-boundary point k = (0, 0, 0.5)", "distance_to_the_next_conduction_band_eV": 0.13, "hole_mass_mₑ": 7.8, "hole_masses_by_direction_mₑ": {"at 4° from c": 3.3, "at 4° from the normal to the bc plane": 14, "along b": "over 50"}, "hole_density_of_states_mass_mₑ": 12, "effective_density_of_valence_states_at_300_K_per_cm3": 1.1e+21, "valence_top_at": "Γ", "distance_to_the_next_valence_band_eV": 0.16}, "ground_state": {"method": "r²SCAN", "program": "dft", "energy_above_hull_meV_per_atom": 4, "magnetic_order": "none"}, "notes_on_the_results": {"notes": ["Holes, whose edge lies at Γ: 3.27 mₑ at 4° from c, 13.6 at 4° from the normal to the bc plane and 180 along b, with a harmonic mean of 7.80. Their density-of-states mass, with all bands and valleys, is 12.1 mₑ. At the edge's own wavevector, the next band lies 0.35 eV lower. Among the states within 0.1 eV of the edge, that vertical distance falls to about 0.16 eV."]}, "run_times": {"this_property": ["r²SCAN single point with band energies, 4 runs (14 atoms, 48 k-points): from 9 s (bands at 72 k-points) to 19 s (bands at 320 k-points) on 16 vCPUs (AMD EPYC), summing to 49 s.", "r²SCAN single point with band energies (14 atoms, 48 k-points, bands at 39 k-points): 21 s on 4 vCPUs (AMD EPYC).", "BoltzTraP2, band interpolation and Boltzmann transport (14 atoms, 8 bands, 364 irreducible k-points): 7 s on 4 vCPUs (Intel Xeon).", "Together these used 15 vCPU-minutes."]}}